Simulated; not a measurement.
{"formula": "Ce5Cm3N8", "space_group": "R-3m", "property": "relaxed structure and formation energy", "method": {"name": "r²SCAN", "program": "dft", "known_error": "On compounds of Pa to Cm in our tests, with or without rVV10, it missed over 50 measured formation enthalpies by 0.07 to 0.08 eV per atom and 147 volumes by 2.2% on average."}, "notes": ["DFT took every step of the relaxation. No distortion of lower symmetry was looked for, except any that an order of spins or orbitals brings, so the crystal may be unstable against one.", "The values with spin–orbit coupling rest on a further run, with no atom moved and the spins started along c. All the others leave it out. With Pa to Cm we haven't tested the coupling's effect on the formation energy against measurement, and it can differ much between functionals and between programs.", "The hull is built from a list of measured and predicted phases of these elements, in the same method. Most of those were relaxed by a learned potential and then loosely by DFT, which in a few left the potential's cell as it was.", "In our tests the cohesive energies of Th to Cm missed by up to 1 eV per atom.", "The density takes Cm's mass number as 247.", "The states at the Fermi level are averaged over about 0.1 eV.", "A label such as Ce1 counts that element's sites, in the structure's order.", "The formation energy is relative to fcc Ce, antiferromagnetic distorted double hcp Cm and N₂ molecules.", "Our list of phases has no other structure of this formula, so none was compared.", "Nearly all the compounds of Cm from which the hull is built are copies of like elements' compounds, so a missing competing phase is likelier than usual.", "r²SCAN leaves the 4f electron of trivalent Ce at the Fermi level, which can make an insulator a metal. A partly filled 4f shell has several states in r²SCAN, and a calculation can end in one that is up to 0.1 eV per atom above the lowest.", "Curium has no stable isotope, so this crystal is radioactive.", "r²SCAN can give a metal moments that are too large, or that the real one lacks, and can choose the wrong order.", "The moment on Ce is the spin alone, without the orbital moment, which opposes the spin and is usually larger."], "caution": "Some of these results are doubtful; see the notes after them.", "structure": {"cell": {"a": 7.158, "c": 17.56}, "sites": [["Ce", "3a", 0, 0, 0], ["Ce", "3b", 0, 0, 0.5], ["Ce", "9d", 0.5, 0, 0.5], ["Cm", "9e", 0.5, 0, 0], ["N", "6c", 0, 0, 0.2485], ["N", "18h", 0.1661, 0.8339, 0.0837]], "relaxed_in": "r²SCAN", "before_relaxation": {"source": "a guess, made by putting other elements into another crystal's structure, with its cell estimated from like compounds, by learned potentials and a fit to DFT's volumes", "space_group": "R-3m", "cell": {"a": 7.14, "c": 17.495}, "sites": [["Ce", "3a", 0, 0, 0], ["Ce", "3b", 0, 0, 0.5], ["Ce", "9d", 0.5, 0, 0.5], ["Cm", "9e", 0.5, 0, 0], ["N", "6c", 0, 0, 0.2464], ["N", "18h", 0.1648, 0.8352, 0.0852]]}}, "values": {"formation_energy_eV_per_atom": -1.648, "energy_above_hull_meV_per_atom": 5, "cohesive_energy_eV_per_atom": 5.99, "band_gap_eV": 0.0, "states_at_fermi_level_per_eV_per_atom": 0.74, "unenhanced_sommerfeld_coefficient_mJ_per_K2_per_mol_of_atoms": 1.75, "density_g_per_cm3": 9.93, "volume_Å3_per_atom": 16.23, "magnetic_order": "antiferromagnetic", "kind_of_order_is_decided_in_this_method": false, "net_moment_μB_per_formula_unit": 0.0, "formation_energy_with_spin_orbit_eV_per_atom": -1.651, "band_gap_with_spin_orbit_eV": 0.0, "states_at_fermi_level_with_spin_orbit_per_eV_per_atom": 0.75, "dimensions_of_bonding": 3, "is_polar": false, "nearest_neighbours_Å": {"Ce–N": 2.52, "Cm–N": 2.54}, "neighbours": {"Ce1": "6 N at 2.53 Å, 6 Cm at 3.58 Å and 6 Ce at 3.58 Å [CeN₆ octahedron]", "Ce2": "6 N at 2.53 Å, 6 Ce at 3.58 Å and 6 Cm at 3.58 Å [CeN₆ octahedron]", "Ce3": "6 N (2 at 2.52 and 4 at 2.53 Å), 8 Ce at 3.58 Å and 4 Cm at 3.58 Å [CeN₆ octahedron]", "Cm": "6 N (4 at 2.54 and 2 at 2.55 Å), 8 Ce at 3.58 Å and 4 Cm at 3.58 Å [CmN₆ octahedron]", "N1": "3 Ce at 2.52 Å and 3 Cm at 2.55 Å", "N2": "4 Ce at 2.53 Å and 2 Cm at 2.54 Å"}, "lowest_mixture_of_other_formulas": [{"formula": "CeN", "space_group": "Fm-3m", "share_of_atoms": 0.531, "formation_energy_eV_per_atom": -1.7, "structure_is_from": "the Materials Project"}, {"formula": "CeCm4N5", "space_group": "R-3m", "share_of_atoms": 0.469, "formation_energy_eV_per_atom": -1.6, "structure_is_by_analogy": true}], "energy_above_that_mixture_meV_per_atom": 5}, "notes_on_the_results": {"notes": ["Through their 6 N, Ce1 and Ce2 each share edges with 6 Ce and 6 Cm, and corners with 6 Ce (Ce–N–Ce 180°). Through its 6 N, Ce3 shares edges with 8 Ce and 4 Cm, and corners with 6 Cm. Through its 6 N, Cm shares edges with 8 Ce and 4 Cm, and corners with 6 Ce.", "The relaxed crystal is itself among the listed phases, one built by analogy with a form of Ce₅Sm₃N₈.", "The magnetic order is undecided, since the lowest states are too close to rank with confidence."]}, "run_times": {"relaxation_and_ground_state": ["r²SCAN single point, 10 runs (16 atoms, spin-polarised): from 1.9 min (50 k-points) to 2.5 min (5×5×5 k-mesh, light settings) on 4 vCPUs (Intel Xeon), summing to 21 min.", "r²SCAN single point, 43 runs (spin-polarised): from 46 s (16 atoms, 5×5×5 k-mesh, light settings) to 5.7 min (16 atoms, 392 k-points) on 16 vCPUs (Intel Xeon), summing to 79 min.", "r²SCAN relaxation, 2 runs (16 atoms, spin-polarised): 3.2 min (196 k-points, 6 steps) and 12 min (392 k-points, 5 steps) on 16 vCPUs (Intel Xeon).", "r²SCAN single point with band energies (32 atoms, 196 k-points, bands at 68 k-points, spin-polarised): 8.5 min on 16 vCPUs (Intel Xeon).", "r²SCAN single point with density of states (32 atoms, 32 k-points, 256-point k-mesh for the density of states, spin-polarised): 2.8 min on 16 vCPUs (Intel Xeon).", "r²SCAN+SOC single point with density of states (32 atoms, 32 k-points, 256-point k-mesh for the density of states): 24 min on 16 vCPUs (Intel Xeon).", "Together these used 36 vCPU-hours."]}}